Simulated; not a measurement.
{"formula": "C14H13NO4S", "space_group": "P2_1", "property": "effective masses", "method": {"name": "r²SCAN+rVV10 without spin–orbit coupling or phonons, as the bare bands' conductivity masses, averaged over each edge's carriers at 300 K", "program": "The DFT code and BoltzTraP2 26.3.1"}, "notes": ["A carrier's mass is the harmonic mean over directions.", "The distance to the next band is the least at one k-point, among the states within 0.1 eV of the edge.", "Values are capped at 50 mₑ. A heavier mass is only rough, and the interpolation's noise can make it far too light.", "Coordinates of k are in the reciprocal axes of the conventional cell.", "The remaining notes are on the crystal's structure and ground state.", "In a crystal of molecules, the gap in r²SCAN+rVV10 was typically 35 to 45% narrower than by G₀W₀ in our tests."], "caution": "Some of these results are doubtful; see the notes after them.", "values": {"electron_mass_mₑ": 3.3, "electron_masses_by_direction_mₑ": {"along b": 1.4, "along a": 5.2, "normal to the ab plane": "over 50"}, "electron_density_of_states_mass_mₑ": 6.1, "effective_density_of_conduction_states_at_300_K_per_cm3": 3.8e+20, "conduction_bottom_at": "near k = (0, 0.38, 0.3)", "distance_to_the_next_conduction_band_eV": 0.0, "hole_mass_mₑ": 3.3, "hole_masses_by_direction_mₑ": {"along b": 1.1, "along a": "over 50", "normal to the ab plane": "over 50"}, "hole_density_of_states_mass_mₑ": 9.7, "effective_density_of_valence_states_at_300_K_per_cm3": 7.6e+20, "valence_top_at": "zone-boundary point k = (0.5, 0.5, −0.5)", "distance_to_the_next_valence_band_eV": 0.0}, "structure": {"cell": {"a": 8.082, "b": 5.144, "c": 15.122, "beta": 100.46}, "sites": [["C", "2a", 0.0809, 0, 0.2679], ["C", "2a", 0.1406, 0.2547, 0.9785], ["C", "2a", 0.1647, 0.3382, 0.4499], ["C", "2a", 0.1644, 0.3372, 0.5417], ["C", "2a", 0.1739, 0.0429, 0.9274], ["C", "2a", 0.2411, 0.1425, 0.3105], ["C", "2a", 0.2282, 0.2868, 0.0659], ["C", "2a", 0.2496, 0.1444, 0.4117], ["C", "2a", 0.2482, 0.1419, 0.5959], ["C", "2a", 0.2922, 0.8583, 0.9643], ["C", "2a", 0.3342, 0.9497, 0.4658], ["C", "2a", 0.3329, 0.9489, 0.5577], ["C", "2a", 0.3506, 0.1046, 0.1006], ["C", "2a", 0.3824, 0.888, 0.0509], ["H", "2a", 0.0471, 0.3971, 0.9501], ["H", "2a", 0.0985, 0.4896, 0.4077], ["H", "2a", 0.0993, 0.4912, 0.5704], ["H", "2a", 0.1076, 0.0232, 0.8587], ["H", "2a", 0.1593, 0.5605, 0.7564], ["H", "2a", 0.2055, 0.4542, 0.1056], ["H", "2a", 0.2322, 0.343, 0.2863], ["H", "2a", 0.2486, 0.1399, 0.6676], ["H", "2a", 0.315, 0.6904, 0.9252], ["H", "2a", 0.403, 0.7993, 0.4376], ["H", "2a", 0.3849, 0.8227, 0.2799], ["H", "2a", 0.3983, 0.7953, 0.599], ["H", "2a", 0.4777, 0.7485, 0.0795], ["O", "2a", 0.0521, 0.6518, 0.7353], ["O", "2a", 0.0789, 0.7751, 0.2435], ["O", "2a", 0.3716, 0.5076, 0.7914], ["O", "2a", 0.4817, 0.4296, 0.2249], ["N", "2a", 0.3881, 0.0203, 0.2851], ["S", "2a", 0.4755, 0.1543, 0.2076]], "relaxed_in": "r²SCAN+rVV10", "starting_structure": "a measured one from the Crystallography Open Database"}, "ground_state": {"method": "r²SCAN+rVV10", "program": "dft", "energy_above_hull_meV_per_atom": 218, "magnetic_order": "none"}, "notes_on_the_results": {"notes": ["Electrons, whose edge lies at a point near k = (0, 0.38, 0.3): 1.41 mₑ along b, 5.23 along a and over 1000 normal to the ab plane, with a harmonic mean of 3.32. Their density-of-states mass, with all bands and valleys, is 6.08 mₑ. At the edge's own wavevector, the next band lies 0.23 eV higher. Among the states within 0.1 eV of the edge, that vertical distance falls to zero.", "Holes, whose edge lies at the zone-boundary point k = (0.5, 0.5, −0.5): 1.11 mₑ along b, 130 along a and over 11000 normal to the ab plane, with a harmonic mean of 3.30. Their density-of-states mass, with all bands and valleys, is 9.68 mₑ. Two bands meet at the edge, to within 5 meV.", "HSE06 puts the valence top at zone-boundary point k = (0, 0.5, 0), so the holes' masses may differ from these.", "The remaining notes are on the crystal's structure and ground state.", "Its volume ends 7% smaller than in the measured structure from which it began. The calculation leaves out thermal and zero-point expansion."], "on_the_method": {"known_error": "We have no test on crystals of molecules or on bands as narrow as its electrons' and holes', whose masses depend strongly on the functional, and whose real carriers often hop as small polarons."}}, "run_times": {"this_property": ["r²SCAN+rVV10 single point with band energies, 7 runs (66 atoms, 18 k-points): from 20 s (bands at 2 k-points) to 8.9 min (bands at 320 k-points) on 16 vCPUs (Intel Xeon), summing to 26 min.", "BoltzTraP2, band interpolation and Boltzmann transport (66 atoms, 7 bands, 695 irreducible k-points): 11 s on 4 vCPUs (AMD EPYC).", "Together these used 6.9 vCPU-hours."]}}